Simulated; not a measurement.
{"formula": "HgC12N6H8Br2", "space_group": "P-1", "property": "band gap under pressure", "method": {"name": "r²SCAN+rVV10, from cells of slightly less and more volume with the shape and atoms relaxed, at 0 K", "program": "dft", "known_error": "In our tests of r²SCAN on nine mostly stiff crystals without moments, the gap's dE/d ln V was on average 1.0 eV from the measured one and its dE/dP 7 meV per GPa, though a soft crystal's error per GPa can be many times that."}, "notes": ["Its molecules, chains or layers are only weakly bound to one another, so the modulus, and any slope per GPa, is rough.", "The slopes leave out spin–orbit coupling, which can change them.", "The remaining notes are on the crystal's structure and ground state.", "The gap in r²SCAN+rVV10 is typically 20 to 30% too narrow, by our tests."], "structure": {"cell": {"a": 7.424, "b": 7.664, "c": 7.414, "alpha": 114.87, "beta": 92.88, "gamma": 109.2}, "sites": [["Hg", "1a", 0, 0, 0], ["C", "2i", 0.1505, 0.5072, 0.4194], ["C", "2i", 0.3263, 0.5156, 0.3344], ["C", "2i", 0.3436, 0.486, 0.8101], ["C", "2i", 0.3441, 0.2986, 0.6652], ["C", "2i", 0.4886, 0.703, 0.4099], ["C", "2i", 0.4871, 0.3349, 0.1221], ["N", "2i", 0.0037, 0.3211, 0.3566], ["N", "2i", 0.1489, 0.6869, 0.5625], ["N", "2i", 0.3252, 0.3353, 0.1908], ["H", "2i", 0.216, 0.4944, 0.8724], ["H", "2i", 0.2153, 0.1555, 0.6087], ["H", "2i", 0.4844, 0.8446, 0.5277], ["H", "2i", 0.482, 0.1858, 0.0073], ["Br", "2i", 0.1383, 0.8291, 0.1652]], "relaxed_in": "r²SCAN+rVV10", "starting_structure": "a measured one from the Crystallography Open Database"}, "values": {"gap_slope_with_pressure_meV_per_GPa": -121, "gap_slope_with_log_volume_eV": 1.52, "least_direct_gap_slope_with_log_volume_eV": 1.5, "hydrostatic_bulk_modulus_GPa": 12.6}, "ground_state": {"method": "r²SCAN+rVV10", "program": "dft", "energy_above_hull_meV_per_atom": 337, "band_gap_eV": 1.36, "band_gap_with_spin_orbit_eV": 1.34, "magnetic_order": "none"}, "notes_on_the_results": {"notes": ["With 2% less and more volume (steps of 0.02 in ln V), and the shape and atoms relaxed, the pressure changes by +0.27 and −0.23 GPa, which is a bulk modulus of 12.6 GPa. Each 1% of volume changes a by 0.08%, b by 0.41% and c by 0.52%, and the angles too.", "The r²SCAN+rVV10 gap changes by −31 meV when squeezed and by +30 meV when stretched, so dE/d ln V is 1.52 eV and dE/dP is −120.8 meV per GPa.", "The least direct gap changes by −31 meV when squeezed and by +29 meV when stretched, so its dE/d ln V is 1.50 eV and its dE/dP is −118.6 meV per GPa.", "The remaining notes are on the crystal's structure and ground state.", "Its volume ends 6% smaller and its cell's c ends 6% shorter than in the measured structure from which it began. The calculation leaves out thermal and zero-point expansion."]}, "run_times": {"this_property": ["r²SCAN+rVV10 relaxation in a fixed cell, 9 runs (29 atoms, 120 k-points): from 15 s (1 step) to 42 s (7 steps) on 16 vCPUs (AMD EPYC), summing to 4.7 min.", "r²SCAN+rVV10 single point with band energies, 3 runs (29 atoms, 3×3×3 k-mesh, bands at 37 k-points): 6 to 10 s each on 16 vCPUs (AMD EPYC), summing to 23 s.", "Together these used 82 vCPU-minutes."]}}